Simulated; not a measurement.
{"material": "Rh on GaP(001)", "family": "semiconductors under one contact", "design": {"semiconductor": "GaP", "face": "(001)", "contact": "Rh"}, "name": "Rh on GaP(001)", "semiconductor": "GaP", "semiconductor_face": "(001)", "contact": "Rh", "contact_structure": "fcc", "contact_space_group": "Fm-3m", "spin": "none, so any magnetic order is left out", "terminating_element": null, "segregated_element": null, "method": "Periodic cells of alternating semiconductor and contact, each with two interfaces and its own orientation of the contact, which takes the strain. The learned potential PET-MAD chose each cell's endings and arrangement. Our DFT code then relaxed all but the semiconductor's middle in r²SCAN (PAW, 480 eV). A barrier joins r²SCAN's Fermi level to the bulk's HSE06 band edges through the electrostatic potential in that middle, with spin–orbit coupling in the valence edge. It and the interface energy are means of the cell's two interfaces. The interface energy is against the bulk semiconductor and the strained contact, whose strain energy is the learned potential's, at the chemical potentials given, which are in the middle of any range that is left free, and against the pure element for any added atoms. That with no reservoir has each cell at the potentials that favour it least, of those that the two crystals allow. A relaxation has settled once its forces are under 0.12 eV/Å and the next step promises under 0.03 eV, or once they are under 0.35 eV/Å and two steps have gained under 0.03 eV.", "check_against_measurements": {"summary": "The calculated electron barriers were compared with 84 published values, for cleanly laid metals and a few silicides on 16 semiconductors, and their difference between two semiconductors under one contact was 0.42 eV off (root mean square), or 0.38 eV without two partly finished cases. Diamond, SiC, GaN and ZnO were then set aside, as their barriers had been 0.6 to 1.2 eV off in separate checks of changing the contact, and on the other eleven it was 0.30 eV off, against 0.58 eV for predicting none, with barriers that were 0.16 eV too low on average, and nearly 0.4 eV on ZnS, ZnTe and CdTe. The difference between two contacts on one III–V crystal was worse than predicting none, and so was that between two nitrides or other such compounds on Si or Ge. On Ge, counting a later comparison, six of the seven contacts that were calculated under 0.35 eV measure 0.49 to 0.60. The ordered alloys, InAs, GaSb, AlSb, AlP, BP, BAs, BeTe, CdSe, the polar faces of CdS, compound contacts on any of these but Si and Ge, hole barriers, interface energies and the effect of changing the face are unchecked.", "properties": {"electron barrier": {"bar": "missed, with an error in a change of 0.42 eV, against a bar of 0.40 and 1.50 for predicting no change, once two partly finished cases are counted", "least_change_taken_as_resolved": "0.45 eV"}}, "failed": {"a barrier's change between two contacts on one III–V crystal": "an error in a change of 0.22 eV, against a bar of 0.40 and 0.17 for predicting no change", "a barrier's change between two nitrides or other such compounds on Si or Ge": "an error in a change of 0.36 eV, against a bar of 0.40 and 0.26 for predicting no change"}}, "notes": ["every interface is clean and at 0 K; the search lets the outer 3 to 4 Å of each crystal mix, which for a reactive metal can take up most or all of the contact, as that may be only 11 Å thick", "the search is short and can miss the lowest arrangement, and the barriers have no image lowering or band bending", "the k-mesh is shifted to leave out the zone's centre, so states at a band's very edge aren't sampled; a negative barrier means that the Fermi level lies in the band, and its size is rough", "VASP supplied the band edges' small steps from the k-mesh to the true extrema, and the spin–orbit shift"], "caution": "Some of these results are doubtful; see the notes after them.", "electron_barrier_eV": 1.32, "hole_barrier_eV": 0.91, "hse06_band_gap_eV": 2.23, "interface_energy_J_per_m2": -1.0, "interface_energy_with_no_reservoir_J_per_m2": -0.65, "values_are": "means over the cells", "cells_without_a_result": 0, "barrier_standard_error_eV": 0.09, "barrier_standard_error_is": "from the difference between a cell's two interfaces", "chemical_potentials_against_the_elements_eV": {"Ga": -0.53, "P": -0.53, "Rh": 0.0}, "cells": [{"contact_face": "(100)", "contact_strains_percent": [1.4, 1.4], "area_angstrom2": 59.4, "formula": "Ga36P42Rh54", "electron_barrier_eV": 1.52, "hole_barrier_eV": 0.71, "interface_energy_J_per_m2": -1.13, "rough_electron_barriers_at_the_semiconductors_upper_and_lower_faces_from_the_field_in_its_middle_eV": [1.7, 1.35], "k_mesh": [4, 4, 1], "largest_force_eV_per_angstrom": 0.114, "relaxation_settled": true, "thickest_mixed_layer_angstrom": 5.0, "contact_atoms": 54, "contact_atoms_over_3.6_angstrom_from_the_semiconductors": 10, "structure_from_the_learned_potential": {"lattice_angstrom": [[7.707, 0.0, 0.0], [0.0, 7.707, 0.0], [-2.841, 1.98, 37.883]], "species": ["Rh", "Rh", "Rh", "Rh", "Rh", "Rh", "Rh", "Rh", "P", "P", "P", "Ga", "Rh", "Rh", "Rh", "Rh", "Rh", "Ga", "Rh", "Ga", "Rh", "Rh", "P", "Ga", "P", "P", "P", "P", "Ga", "Ga", "Ga", "Ga", "P", "P", "P", "P", "Ga", "Ga", "Ga", "Ga", "P", "P", "P", "P", "Ga", "Ga", "Ga", "Ga", "P", "P", "P", "P", "Ga", "Ga", "Ga", "Ga", "P", "P", "P", "P", "Ga", "Ga", "Ga", "Ga", "P", "P", "P", "P", "Ga", "Ga", "Ga", "Ga", "P", "P", "P", "P", "Ga", "Ga", "Ga", "Ga", "P", "P", "P", "P", "Ga", "Rh", "Rh", "Rh", "Rh", "Rh", "Ga", "Ga", "P", "Ga", "Rh", "Rh", "P", "Rh", "Rh", "Rh", "Rh", "Rh", "Rh", "Rh", "P", "P", "P", "P", "Rh", "Rh", "Rh", "Rh", "Rh", "Rh", "Rh", "Rh", "Rh", "Rh", "Rh", "Rh", "Rh", "Rh", "Rh", "Rh", "Rh", "Rh", "Rh", "Rh", "Rh", "Rh", "Rh", "Rh"], "cartesian_positions_angstrom": [[6.195, 5.227, -16.003], [0.392, 3.298, -16.029], [2.301, 5.152, -15.939], [0.456, 7.145, -15.865], [6.155, 1.325, -15.812], [4.186, 7.114, -15.731], [4.257, 3.316, -15.748], [2.313, 1.392, -15.737], [0.341, 1.445, -14.61], [4.273, 1.368, -14.542], [0.285, 5.251, -14.426], [4.322, 5.196, -14.096], [6.457, 3.469, -13.925], [6.395, 6.87, -13.853], [2.137, 6.388, -13.565], [1.499, 3.449, -13.498], [4.226, 2.598, -12.605], [2.306, 0.995, -12.628], [7.642, 1.217, -12.409], [2.847, 4.624, -11.885], [5.341, 5.042, -11.86], [4.314, 7.59, -11.625], [6.547, 7.15, -11.635], [7.541, 3.739, -11.625], [4.015, 1.812, -10.426], [7.513, 5.726, -10.248], [3.845, 5.942, -10.159], [0.074, 1.936, -10.161], [2.076, 1.957, -8.99], [5.823, 1.901, -8.897], [1.855, 5.857, -8.862], [5.721, 5.683, -8.713], [1.937, 3.868, -7.559], [1.944, 0.075, -7.515], [5.776, -0.013, -7.485], [5.763, 3.762, -7.438], [3.828, 3.857, -6.121], [3.859, -0.002, -6.13], [0.02, 3.844, -6.139], [0.004, 0.013, -6.139], [3.854, 5.781, -4.769], [3.854, 1.927, -4.769], [0.0, 5.781, -4.769], [0.0, 1.927, -4.769], [5.781, 1.927, -3.406], [5.781, 5.781, -3.406], [1.927, 1.927, -3.406], [1.927, 5.781, -3.406], [5.781, 3.854, -2.044], [5.781, 0.0, -2.044], [1.927, 3.854, -2.044], [1.927, 0.0, -2.044], [0.0, 0.0, -0.681], [0.0, 3.854, -0.681], [3.854, 0.0, -0.681], [3.854, 3.854, -0.681], [0.0, 1.927, 0.681], [0.0, 5.781, 0.681], [3.854, 1.927, 0.681], [3.854, 5.781, 0.681], [1.927, 5.781, 2.044], [1.927, 1.927, 2.044], [5.781, 5.781, 2.044], [5.781, 1.927, 2.044], [1.927, 0.0, 3.406], [1.927, 3.854, 3.406], [5.781, 0.0, 3.406], [5.781, 3.854, 3.406], [3.854, 3.854, 4.769], [3.854, 0.0, 4.769], [7.708, 3.854, 4.769], [7.708, 0.0, 4.769], [3.828, 5.755, 6.153], [3.906, 1.939, 6.104], [7.691, 5.775, 6.117], [7.717, 1.938, 6.139], [1.999, 2.023, 7.452], [1.876, 5.751, 7.532], [5.782, 5.701, 7.507], [5.785, 1.946, 7.554], [1.966, 0.07, 8.718], [5.579, 7.624, 8.864], [5.953, 3.833, 8.96], [1.789, 3.856, 8.963], [0.093, 0.709, 9.868], [3.689, 0.069, 10.188], [0.036, 3.3, 10.285], [5.299, 4.196, 11.098], [2.482, 4.134, 11.159], [6.084, 7.052, 11.094], [5.35, 1.768, 11.376], [0.052, 5.466, 11.78], [3.943, 5.956, 11.499], [2.703, 1.677, 11.764], [7.652, 1.272, 12.272], [2.017, 7.0, 12.378], [0.944, 3.265, 12.64], [4.008, 4.612, 13.498], [4.619, 7.168, 13.465], [4.348, 2.037, 13.736], [7.307, 6.867, 14.01], [6.616, 3.549, 13.648], [1.631, 1.591, 14.301], [1.389, 4.819, 14.195], [6.361, 1.198, 14.26], [2.625, 7.14, 14.561], [5.685, 5.401, 14.766], [3.131, 3.286, 15.195], [3.389, 1.261, 16.287], [1.341, 7.201, 16.373], [3.337, 5.416, 16.098], [1.327, 3.329, 16.459], [7.171, 1.478, 16.308], [5.371, 7.197, 16.198], [7.266, 5.219, 16.363], [5.239, 3.39, 16.201], [1.42, 1.394, 18.246], [7.154, 7.206, 18.226], [1.441, 5.272, 18.251], [7.141, 3.326, 18.266], [5.254, 1.426, 18.208], [3.343, 7.166, 18.234], [5.246, 5.259, 18.192], [3.345, 3.334, 18.21], [7.208, 1.411, 20.136], [5.255, 7.21, 19.999], [7.228, 5.266, 20.097], [5.236, 3.334, 20.014], [3.318, 1.421, 20.108], [1.394, 7.188, 20.07], [3.31, 5.232, 20.083], [1.398, 3.328, 20.046]]}, "structure_relaxed_in_r2scan": {"lattice_angstrom": [[7.707, 0.0, 0.0], [0.0, 7.707, 0.0], [-2.798, 2.027, 37.891]], "species": ["Rh", "Rh", "Rh", "Rh", "Rh", "Rh", "Rh", "Rh", "P", "P", "P", "Ga", "Rh", "Rh", "Rh", "Rh", "Rh", "Ga", "Rh", "Ga", "Rh", "Rh", "P", "Ga", "P", "P", "P", "P", "Ga", "Ga", "Ga", "Ga", "P", "P", "P", "P", "Ga", "Ga", "Ga", "Ga", "P", "P", "P", "P", "Ga", "Ga", "Ga", "Ga", "P", "P", "P", "P", "Ga", "Ga", "Ga", "Ga", "P", "P", "P", "P", "Ga", "Ga", "Ga", "Ga", "P", "P", "P", "P", "Ga", "Ga", "Ga", "Ga", "P", "P", "P", "P", "Ga", "Ga", "Ga", "Ga", "P", "P", "P", "P", "Ga", "Rh", "Rh", "Rh", "Rh", "Rh", "Ga", "Ga", "P", "Ga", "Rh", "Rh", "P", "Rh", "Rh", "Rh", "Rh", "Rh", "Rh", "Rh", "P", "P", "P", "P", "Rh", "Rh", "Rh", "Rh", "Rh", "Rh", "Rh", "Rh", "Rh", "Rh", "Rh", "Rh", "Rh", "Rh", "Rh", "Rh", "Rh", "Rh", "Rh", "Rh", "Rh", "Rh", "Rh", "Rh"], "cartesian_positions_angstrom": [[6.184, 5.198, -15.989], [0.375, 3.27, -16.028], [2.268, 5.137, -15.949], [0.415, 7.125, -15.908], [6.132, 1.317, -15.859], [4.17, 7.104, -15.768], [4.226, 3.288, -15.768], [2.291, 1.355, -15.803], [0.32, 1.406, -14.636], [4.252, 1.341, -14.558], [0.25, 5.256, -14.444], [4.318, 5.201, -14.149], [6.419, 3.451, -13.914], [6.386, 6.875, -13.834], [2.129, 6.426, -13.636], [1.443, 3.458, -13.517], [4.204, 2.581, -12.627], [2.283, 0.965, -12.553], [7.644, 1.225, -12.428], [2.817, 4.663, -11.957], [5.29, 5.023, -11.898], [4.33, 7.589, -11.669], [6.574, 7.166, -11.605], [7.509, 3.755, -11.621], [4.05, 1.805, -10.434], [7.508, 5.745, -10.221], [3.875, 5.957, -10.178], [0.08, 1.961, -10.164], [2.098, 1.953, -9.008], [5.843, 1.9, -8.896], [1.872, 5.834, -8.884], [5.714, 5.715, -8.693], [1.949, 3.859, -7.565], [1.95, 0.063, -7.54], [5.777, 0.01, -7.467], [5.771, 3.772, -7.445], [3.835, 3.855, -6.122], [3.85, -0.001, -6.126], [0.03, 3.844, -6.142], [0.017, 0.012, -6.14], [3.854, 5.781, -4.769], [3.854, 1.927, -4.769], [0.0, 5.781, -4.769], [0.0, 1.927, -4.769], [5.781, 1.927, -3.406], [5.781, 5.781, -3.406], [1.927, 1.927, -3.406], [1.927, 5.781, -3.406], [5.781, 3.854, -2.044], [5.781, 0.0, -2.044], [1.927, 3.854, -2.044], [1.927, 0.0, -2.044], [0.0, 0.0, -0.681], [0.0, 3.854, -0.681], [3.854, 0.0, -0.681], [3.854, 3.854, -0.681], [0.0, 1.927, 0.681], [0.0, 5.781, 0.681], [3.854, 1.927, 0.681], [3.854, 5.781, 0.681], [1.927, 5.781, 2.044], [1.927, 1.927, 2.044], [5.781, 5.781, 2.044], [5.781, 1.927, 2.044], [1.927, 0.0, 3.406], [1.927, 3.854, 3.406], [5.781, 0.0, 3.406], [5.781, 3.854, 3.406], [3.854, 3.854, 4.769], [3.854, 0.0, 4.769], [7.708, 3.854, 4.769], [7.708, 0.0, 4.769], [3.81, 5.749, 6.165], [3.883, 1.937, 6.099], [7.684, 5.774, 6.133], [7.702, 1.947, 6.147], [1.983, 2.048, 7.453], [1.862, 5.751, 7.558], [5.767, 5.677, 7.508], [5.754, 1.977, 7.535], [1.922, 0.098, 8.715], [5.511, 7.637, 8.794], [5.917, 3.815, 8.993], [1.779, 3.853, 9.007], [0.015, 0.77, 9.811], [3.659, -0.004, 10.178], [0.018, 3.309, 10.349], [5.23, 4.069, 11.17], [2.46, 4.107, 11.225], [6.078, 6.933, 10.957], [5.367, 1.619, 11.331], [0.177, 5.65, 11.915], [3.959, 5.919, 11.528], [2.635, 1.62, 11.686], [7.672, 1.104, 12.285], [2.175, 7.018, 12.606], [0.857, 3.171, 12.573], [4.062, 4.703, 13.547], [4.824, 7.219, 13.444], [4.272, 2.099, 13.623], [7.465, 6.962, 14.261], [6.579, 3.452, 13.589], [1.625, 1.615, 14.308], [1.339, 4.699, 14.119], [6.284, 1.211, 14.279], [2.928, 7.32, 14.751], [5.847, 5.38, 14.729], [3.106, 3.347, 15.141], [3.411, 1.348, 16.275], [1.397, 7.228, 16.387], [3.306, 5.407, 16.145], [1.344, 3.328, 16.469], [7.174, 1.468, 16.31], [5.352, 7.177, 16.182], [7.31, 5.238, 16.398], [5.263, 3.427, 16.162], [1.417, 1.409, 18.262], [7.184, 7.231, 18.238], [1.462, 5.3, 18.265], [7.16, 3.34, 18.26], [5.265, 1.44, 18.213], [3.368, 7.21, 18.253], [5.276, 5.285, 18.211], [3.355, 3.363, 18.23], [7.216, 1.429, 20.113], [5.29, 7.226, 20.011], [7.241, 5.281, 20.076], [5.251, 3.359, 20.012], [3.331, 1.435, 20.088], [1.408, 7.211, 20.07], [3.336, 5.285, 20.068], [1.413, 3.347, 20.033]]}}, {"contact_face": "(110)", "contact_strains_percent": [1.4, -4.4], "area_angstrom2": 59.4, "formula": "Ga36P40Rh57", "electron_barrier_eV": 1.18, "hole_barrier_eV": 1.06, "interface_energy_J_per_m2": -1.23, "rough_electron_barriers_at_the_semiconductors_upper_and_lower_faces_from_the_field_in_its_middle_eV": [1.33, 1.03], "depth_of_the_deepest_atom_whose_bonding_differs_from_the_bulks_angstrom": 4.1, "k_mesh": [4, 4, 1], "largest_force_eV_per_angstrom": 0.079, "relaxation_settled": true, "thickest_mixed_layer_angstrom": 4.3, "contact_atoms": 57, "contact_atoms_over_3.6_angstrom_from_the_semiconductors": 14, "structure_from_the_learned_potential": {"lattice_angstrom": [[7.707, 0.0, 0.0], [0.0, 7.707, 0.0], [0.716, 2.208, 37.496]], "species": ["Rh", "Rh", "Rh", "Rh", "Rh", "P", "P", "P", "Rh", "P", "Rh", "Rh", "Rh", "Rh", "Rh", "Rh", "Ga", "Ga", "Ga", "Ga", "Rh", "Rh", "Rh", "Rh", "Rh", "Rh", "P", "P", "P", "P", "Ga", "Ga", "Ga", "Ga", "P", "P", "P", "P", "Ga", "Ga", "Ga", "Ga", "P", "P", "P", "P", "Ga", "Ga", "Ga", "Ga", "P", "P", "P", "P", "Ga", "Ga", "Ga", "Ga", "P", "P", "P", "P", "Ga", "Ga", "Ga", "Ga", "P", "P", "P", "P", "Ga", "Ga", "Ga", "Ga", "P", "P", "P", "P", "Ga", "Ga", "Ga", "Ga", "P", "P", "P", "P", "Ga", "Rh", "Ga", "Rh", "Rh", "Ga", "Rh", "P", "Rh", "P", "P", "Rh", "Rh", "Rh", "Rh", "Ga", "P", "Rh", "Rh", "Rh", "Rh", "Rh", "Rh", "Rh", "Rh", "Rh", "Rh", "Rh", "Rh", "Rh", "Rh", "Rh", "Rh", "Rh", "Rh", "Rh", "Rh", "Rh", "Rh", "Rh", "Rh", "Rh", "Rh", "Rh", "Rh", "Rh", "Rh"], "cartesian_positions_angstrom": [[3.579, 2.182, -16.473], [7.57, 4.995, -16.479], [7.596, 2.377, -16.425], [3.368, 7.168, -16.178], [7.03, 7.507, -15.611], [5.284, 6.049, -15.574], [5.596, 1.64, -15.443], [1.43, 6.26, -15.37], [2.467, 4.262, -15.264], [1.716, 2.077, -15.034], [5.592, 3.909, -15.028], [1.814, 0.164, -13.837], [3.987, 1.938, -13.773], [7.377, 2.039, -13.738], [0.025, 5.539, -13.698], [3.992, 5.891, -13.693], [5.948, 7.588, -13.329], [2.128, 3.902, -12.889], [5.394, 3.868, -12.63], [3.657, 0.037, -11.97], [0.11, 7.702, -11.727], [7.677, 3.837, -11.525], [2.125, 1.899, -11.432], [2.138, 5.855, -11.396], [5.559, 1.73, -11.357], [5.583, 5.966, -11.332], [0.0, 1.842, -10.449], [0.013, 5.838, -10.445], [3.845, 2.726, -10.205], [3.856, 4.984, -10.192], [1.909, 1.954, -8.867], [5.781, 1.92, -8.842], [1.908, 5.767, -8.853], [5.78, 5.772, -8.824], [1.952, 0.007, -7.535], [5.763, 7.704, -7.494], [1.872, 3.856, -7.486], [5.827, 3.843, -7.487], [3.852, 3.854, -6.152], [3.847, 0.002, -6.117], [-0.004, 3.854, -6.091], [0.012, 0.002, -6.142], [3.854, 5.781, -4.769], [3.854, 1.927, -4.769], [0.0, 5.781, -4.769], [0.0, 1.927, -4.769], [5.781, 1.927, -3.406], [5.781, 5.781, -3.406], [1.927, 1.927, -3.406], [1.927, 5.781, -3.406], [5.781, 3.854, -2.044], [5.781, 0.0, -2.044], [1.927, 3.854, -2.044], [1.927, 0.0, -2.044], [0.0, 0.0, -0.681], [0.0, 3.854, -0.681], [3.854, 0.0, -0.681], [3.854, 3.854, -0.681], [0.0, 1.927, 0.681], [0.0, 5.781, 0.681], [3.854, 1.927, 0.681], [3.854, 5.781, 0.681], [1.927, 5.781, 2.044], [1.927, 1.927, 2.044], [5.781, 5.781, 2.044], [5.781, 1.927, 2.044], [1.927, 0.0, 3.406], [1.927, 3.854, 3.406], [5.781, 0.0, 3.406], [5.781, 3.854, 3.406], [3.854, 3.854, 4.769], [3.854, 0.0, 4.769], [7.708, 3.854, 4.769], [7.708, 0.0, 4.769], [3.897, 5.778, 6.145], [3.824, 1.923, 6.131], [7.716, 5.78, 6.118], [7.696, 1.927, 6.147], [1.948, 5.804, 7.453], [1.914, 1.965, 7.503], [5.74, 1.998, 7.489], [5.822, 5.757, 7.532], [6.015, 0.037, 8.759], [1.583, 3.887, 8.917], [5.633, 3.873, 8.914], [1.905, 7.551, 9.13], [4.193, 0.442, 10.076], [2.271, 2.008, 10.134], [3.647, 4.49, 10.155], [7.687, 0.243, 10.307], [7.331, 3.349, 10.401], [0.485, 5.622, 10.493], [2.604, 6.683, 11.309], [6.353, 1.601, 11.668], [5.619, 6.785, 11.773], [2.433, 3.086, 12.101], [6.269, 4.542, 12.096], [4.22, 1.573, 12.382], [4.094, 4.577, 12.629], [0.742, 4.599, 12.76], [0.596, 1.842, 12.759], [0.52, 7.087, 12.955], [4.06, 7.071, 13.339], [6.217, 3.205, 14.076], [6.207, 0.64, 14.105], [2.418, 0.654, 14.288], [6.31, 5.761, 14.269], [2.444, 3.211, 14.404], [2.414, 5.8, 14.382], [4.374, 1.949, 15.669], [0.418, 1.943, 15.579], [4.366, 4.472, 15.646], [0.45, 4.474, 15.642], [4.385, 7.064, 15.633], [0.453, 7.076, 15.636], [2.396, 3.207, 17.059], [6.265, 3.21, 16.987], [2.397, 5.778, 16.996], [6.257, 5.776, 17.008], [2.408, 0.649, 16.935], [6.269, 0.644, 16.933], [0.478, 4.494, 18.371], [4.341, 4.495, 18.368], [0.47, 7.076, 18.365], [4.35, 7.086, 18.374], [0.468, 1.928, 18.33], [4.365, 1.94, 18.397], [6.226, 5.791, 19.659], [2.466, 5.803, 19.628], [6.23, 0.639, 19.683], [2.405, 0.648, 19.568], [6.315, 3.196, 19.763], [2.37, 3.191, 19.733]]}, "structure_relaxed_in_r2scan": {"lattice_angstrom": [[7.707, 0.0, 0.0], [0.0, 7.707, 0.0], [0.684, 2.192, 37.475]], "species": ["Rh", "Rh", "Rh", "Rh", "Rh", "P", "P", "P", "Rh", "P", "Rh", "Rh", "Rh", "Rh", "Rh", "Rh", "Ga", "Ga", "Ga", "Ga", "Rh", "Rh", "Rh", "Rh", "Rh", "Rh", "P", "P", "P", "P", "Ga", "Ga", "Ga", "Ga", "P", "P", "P", "P", "Ga", "Ga", "Ga", "Ga", "P", "P", "P", "P", "Ga", "Ga", "Ga", "Ga", "P", "P", "P", "P", "Ga", "Ga", "Ga", "Ga", "P", "P", "P", "P", "Ga", "Ga", "Ga", "Ga", "P", "P", "P", "P", "Ga", "Ga", "Ga", "Ga", "P", "P", "P", "P", "Ga", "Ga", "Ga", "Ga", "P", "P", "P", "P", "Ga", "Rh", "Ga", "Rh", "Rh", "Ga", "Rh", "P", "Rh", "P", "P", "Rh", "Rh", "Rh", "Rh", "Ga", "P", "Rh", "Rh", "Rh", "Rh", "Rh", "Rh", "Rh", "Rh", "Rh", "Rh", "Rh", "Rh", "Rh", "Rh", "Rh", "Rh", "Rh", "Rh", "Rh", "Rh", "Rh", "Rh", "Rh", "Rh", "Rh", "Rh", "Rh", "Rh", "Rh", "Rh"], "cartesian_positions_angstrom": [[3.613, 2.237, -16.457], [7.526, 4.977, -16.445], [7.612, 2.347, -16.4], [3.373, 7.232, -16.114], [7.015, 7.496, -15.606], [5.252, 6.043, -15.586], [5.613, 1.662, -15.416], [1.428, 6.263, -15.377], [2.434, 4.252, -15.234], [1.733, 2.056, -15.037], [5.499, 3.914, -15.021], [1.796, 0.142, -13.822], [3.9, 1.992, -13.774], [7.379, 2.017, -13.742], [0.017, 5.506, -13.723], [3.96, 5.939, -13.689], [5.977, 7.558, -13.299], [2.114, 3.901, -12.853], [5.447, 3.88, -12.625], [3.681, 0.047, -11.937], [0.102, 7.7, -11.686], [7.694, 3.841, -11.498], [2.119, 1.886, -11.426], [2.111, 5.86, -11.41], [5.584, 1.741, -11.38], [5.608, 5.968, -11.321], [0.009, 1.839, -10.431], [0.019, 5.84, -10.416], [3.858, 2.726, -10.22], [3.852, 4.99, -10.227], [1.955, 1.957, -8.88], [5.757, 1.917, -8.865], [1.94, 5.764, -8.863], [5.732, 5.766, -8.827], [1.962, 0.01, -7.543], [5.761, 7.705, -7.505], [1.882, 3.855, -7.488], [5.824, 3.837, -7.491], [3.852, 3.851, -6.157], [3.849, 0.001, -6.12], [0.0, 3.853, -6.104], [0.015, 0.001, -6.156], [3.854, 5.781, -4.769], [3.854, 1.927, -4.769], [0.0, 5.781, -4.769], [0.0, 1.927, -4.769], [5.781, 1.927, -3.406], [5.781, 5.781, -3.406], [1.927, 1.927, -3.406], [1.927, 5.781, -3.406], [5.781, 3.854, -2.044], [5.781, 0.0, -2.044], [1.927, 3.854, -2.044], [1.927, 0.0, -2.044], [0.0, 0.0, -0.681], [0.0, 3.854, -0.681], [3.854, 0.0, -0.681], [3.854, 3.854, -0.681], [0.0, 1.927, 0.681], [0.0, 5.781, 0.681], [3.854, 1.927, 0.681], [3.854, 5.781, 0.681], [1.927, 5.781, 2.044], [1.927, 1.927, 2.044], [5.781, 5.781, 2.044], [5.781, 1.927, 2.044], [1.927, 0.0, 3.406], [1.927, 3.854, 3.406], [5.781, 0.0, 3.406], [5.781, 3.854, 3.406], [3.854, 3.854, 4.769], [3.854, 0.0, 4.769], [7.708, 3.854, 4.769], [7.708, 0.0, 4.769], [3.88, 5.781, 6.143], [3.852, 1.918, 6.134], [7.708, 5.786, 6.112], [7.72, 1.931, 6.156], [1.932, 5.791, 7.458], [1.946, 1.964, 7.527], [5.772, 2.005, 7.513], [5.815, 5.765, 7.518], [6.009, 0.023, 8.793], [1.576, 3.904, 8.919], [5.623, 3.903, 8.914], [1.888, 7.506, 9.151], [4.169, 0.455, 10.096], [2.248, 1.983, 10.084], [3.637, 4.535, 10.15], [7.676, 0.204, 10.346], [7.288, 3.343, 10.415], [0.5, 5.598, 10.487], [2.603, 6.678, 11.356], [6.372, 1.596, 11.665], [5.558, 6.728, 11.753], [2.4, 3.016, 12.082], [6.252, 4.52, 12.114], [4.25, 1.582, 12.391], [4.066, 4.511, 12.614], [0.74, 4.578, 12.755], [0.562, 1.87, 12.809], [0.514, 7.088, 12.992], [4.07, 7.107, 13.362], [6.209, 3.21, 14.111], [6.21, 0.638, 14.121], [2.4, 0.662, 14.325], [6.313, 5.768, 14.253], [2.435, 3.215, 14.385], [2.405, 5.815, 14.341], [4.373, 1.959, 15.67], [0.418, 1.947, 15.606], [4.364, 4.475, 15.643], [0.448, 4.484, 15.652], [4.379, 7.076, 15.627], [0.451, 7.075, 15.654], [2.383, 3.213, 17.032], [6.265, 3.216, 17.02], [2.401, 5.783, 16.99], [6.252, 5.775, 17.002], [2.39, 0.645, 16.971], [6.26, 0.649, 16.954], [0.481, 4.494, 18.376], [4.333, 4.496, 18.358], [0.468, 7.076, 18.361], [4.342, 7.081, 18.367], [0.468, 1.931, 18.334], [4.329, 1.926, 18.378], [6.242, 5.791, 19.672], [2.441, 5.801, 19.63], [6.213, 0.645, 19.676], [2.393, 0.638, 19.64], [6.276, 3.201, 19.754], [2.39, 3.205, 19.704]]}}, {"contact_face": "(110)", "contact_strains_percent": [1.4, -4.4], "area_angstrom2": 59.4, "formula": "Ga36P41Rh63", "electron_barrier_eV": 1.29, "hole_barrier_eV": 0.94, "interface_energy_J_per_m2": -0.9, "rough_electron_barriers_at_the_semiconductors_upper_and_lower_faces_from_the_field_in_its_middle_eV": [1.54, 1.05], "depth_of_the_deepest_atom_whose_bonding_differs_from_the_bulks_angstrom": 4.3, "k_mesh": [6, 4, 1], "largest_force_eV_per_angstrom": 0.104, "relaxation_settled": true, "thickest_mixed_layer_angstrom": 4.7, "contact_atoms": 63, "contact_atoms_over_3.6_angstrom_from_the_semiconductors": 24, "structure_from_the_learned_potential": {"lattice_angstrom": [[3.854, 3.854, 0.0], [-7.707, 7.707, 0.0], [-1.166, -2.233, 39.387]], "species": ["Rh", "Rh", "Rh", "Rh", "Rh", "Rh", "Rh", "Rh", "Rh", "Rh", "Rh", "P", "P", "P", "Rh", "P", "Rh", "P", "Rh", "Ga", "Rh", "Rh", "Rh", "Ga", "Rh", "Rh", "Ga", "Ga", "P", "P", "P", "P", "Ga", "Ga", "Ga", "Ga", "P", "P", "P", "P", "Ga", "Ga", "Ga", "Ga", "P", "P", "P", "P", "Ga", "Ga", "Ga", "Ga", "P", "P", "P", "P", "Ga", "Ga", "Ga", "Ga", "P", "P", "P", "P", "Ga", "Ga", "Ga", "Ga", "P", "P", "P", "P", "Ga", "Ga", "Ga", "Ga", "P", "P", "P", "P", "Ga", "Ga", "Ga", "Ga", "Rh", "P", "P", "P", "Ga", "P", "Ga", "Rh", "Rh", "Rh", "Rh", "Rh", "Rh", "Rh", "Ga", "P", "P", "Ga", "P", "P", "Rh", "Rh", "Rh", "Rh", "Rh", "Rh", "Rh", "Rh", "Rh", "Rh", "Rh", "Rh", "Rh", "Rh", "Rh", "Rh", "Rh", "Rh", "Rh", "Rh", "Rh", "Rh", "Rh", "Rh", "Rh", "Rh", "Rh", "Rh", "Rh", "Rh", "Rh", "Rh", "Rh", "Rh", "Rh", "Rh"], "cartesian_positions_angstrom": [[-5.011, 6.227, -17.24], [2.063, 3.016, -17.174], [-0.552, 5.607, -17.156], [0.135, 1.052, -17.197], [-2.46, 3.679, -17.177], [-3.082, 8.192, -17.141], [-5.368, 8.423, -15.579], [-0.802, 7.788, -15.559], [1.712, 5.27, -15.558], [-0.218, 3.343, -15.491], [-2.776, 6.007, -15.407], [-5.103, 6.241, -15.023], [0.172, 1.122, -14.962], [-2.422, 3.788, -14.902], [-3.029, 8.855, -14.325], [0.747, 4.31, -13.701], [2.899, 3.502, -13.667], [-5.126, 8.976, -13.357], [0.362, 6.485, -13.29], [-2.094, 6.921, -13.079], [-4.34, 5.326, -13.078], [-1.436, 4.455, -12.831], [0.52, 2.181, -12.815], [-6.397, 6.601, -12.389], [-4.153, 7.678, -11.76], [-1.925, 1.989, -11.151], [2.886, 3.655, -11.254], [-3.309, 3.976, -11.191], [-0.206, 4.899, -10.704], [0.197, 2.69, -10.513], [-3.859, 9.442, -10.253], [-3.91, 5.97, -10.201], [-1.856, 5.699, -8.977], [1.894, 1.991, -8.874], [-1.959, 9.612, -8.831], [-1.887, 1.934, -8.779], [-1.883, 7.642, -7.543], [-5.83, 7.731, -7.527], [-1.931, 3.862, -7.478], [1.942, 3.871, -7.456], [3.87, 3.859, -6.097], [-0.002, 3.858, -6.108], [-3.864, 3.854, -6.116], [-3.847, 7.699, -6.173], [0.0, 1.927, -4.769], [0.0, 5.781, -4.769], [-3.854, 5.781, -4.769], [-3.854, 9.634, -4.769], [-1.927, 9.634, -3.406], [1.927, 1.927, -3.406], [-1.927, 1.927, -3.406], [-1.927, 5.781, -3.406], [-5.781, 7.708, -2.044], [1.927, 3.854, -2.044], [-1.927, 3.854, -2.044], [-1.927, 7.708, -2.044], [-3.854, 3.854, -0.681], [-3.854, 7.708, -0.681], [3.854, 3.854, -0.681], [0.0, 3.854, -0.681], [-3.854, 5.781, 0.681], [-3.854, 9.634, 0.681], [0.0, 1.927, 0.681], [0.0, 5.781, 0.681], [-1.927, 1.927, 2.044], [-1.927, 5.781, 2.044], [-5.781, 5.781, 2.044], [-5.781, 9.634, 2.044], [-1.927, 3.854, 3.406], [-1.927, 7.708, 3.406], [-5.781, 7.708, 3.406], [1.927, 3.854, 3.406], [3.854, 3.854, 4.769], [0.0, 3.854, 4.769], [0.0, 7.708, 4.769], [-3.854, 7.708, 4.769], [0.089, 1.902, 6.056], [0.008, 5.774, 6.111], [-3.887, 5.798, 6.249], [-3.909, 9.663, 6.098], [-1.813, 1.961, 7.318], [-5.89, 5.91, 7.47], [1.929, 1.969, 7.511], [-2.621, 6.106, 8.288], [-0.237, 5.591, 8.436], [1.529, 3.904, 8.781], [-5.741, 7.778, 8.878], [-2.69, 8.358, 9.271], [-0.864, 3.231, 9.243], [-0.152, 7.566, 9.46], [-0.089, 0.242, 9.875], [-2.314, 4.801, 10.509], [-3.84, 9.437, 11.055], [0.279, 6.09, 11.158], [-1.319, 8.452, 11.164], [1.704, 3.754, 11.149], [-5.531, 7.297, 11.209], [-0.545, 2.155, 11.503], [-3.112, 6.809, 11.767], [-6.04, 9.345, 11.871], [-0.704, 4.336, 12.126], [-3.632, 3.937, 12.963], [-2.712, 9.986, 13.009], [2.344, 4.82, 13.198], [-4.931, 10.319, 13.624], [-4.389, 6.139, 13.778], [-6.866, 8.406, 13.744], [-2.334, 7.912, 13.932], [0.266, 5.338, 13.943], [-1.515, 3.285, 13.96], [-2.057, 5.608, 15.385], [-2.701, 10.146, 15.446], [-0.1, 7.559, 15.433], [2.562, 4.913, 15.478], [-4.613, 8.227, 15.443], [0.653, 2.989, 15.462], [-4.888, 10.42, 16.819], [-2.345, 7.856, 16.71], [0.237, 5.284, 16.711], [-6.809, 8.5, 16.823], [-4.28, 5.95, 16.727], [-1.669, 3.349, 16.739], [-4.563, 8.169, 18.147], [-2.01, 5.597, 18.086], [0.555, 3.064, 18.15], [-2.634, 10.097, 18.169], [-0.074, 7.533, 18.117], [2.471, 4.981, 18.182], [-4.241, 5.925, 19.507], [-1.699, 3.361, 19.522], [-6.826, 8.508, 19.529], [-2.312, 7.841, 19.446], [0.238, 5.306, 19.495], [-4.898, 10.43, 19.487], [-0.071, 7.562, 20.867], [2.496, 4.976, 20.912], [-2.628, 10.112, 20.886], [-2.005, 5.606, 20.858], [0.547, 3.054, 20.883], [-4.567, 8.165, 20.859]]}, "structure_relaxed_in_r2scan": {"lattice_angstrom": [[3.854, 3.854, 0.0], [-7.707, 7.707, 0.0], [-1.177, -2.263, 39.398]], "species": ["Rh", "Rh", "Rh", "Rh", "Rh", "Rh", "Rh", "Rh", "Rh", "Rh", "Rh", "P", "P", "P", "Rh", "P", "Rh", "P", "Rh", "Ga", "Rh", "Rh", "Rh", "Ga", "Rh", "Rh", "Ga", "Ga", "P", "P", "P", "P", "Ga", "Ga", "Ga", "Ga", "P", "P", "P", "P", "Ga", "Ga", "Ga", "Ga", "P", "P", "P", "P", "Ga", "Ga", "Ga", "Ga", "P", "P", "P", "P", "Ga", "Ga", "Ga", "Ga", "P", "P", "P", "P", "Ga", "Ga", "Ga", "Ga", "P", "P", "P", "P", "Ga", "Ga", "Ga", "Ga", "P", "P", "P", "P", "Ga", "Ga", "Ga", "Ga", "Rh", "P", "P", "P", "Ga", "P", "Ga", "Rh", "Rh", "Rh", "Rh", "Rh", "Rh", "Rh", "Ga", "P", "P", "Ga", "P", "P", "Rh", "Rh", "Rh", "Rh", "Rh", "Rh", "Rh", "Rh", "Rh", "Rh", "Rh", "Rh", "Rh", "Rh", "Rh", "Rh", "Rh", "Rh", "Rh", "Rh", "Rh", "Rh", "Rh", "Rh", "Rh", "Rh", "Rh", "Rh", "Rh", "Rh", "Rh", "Rh", "Rh", "Rh", "Rh", "Rh"], "cartesian_positions_angstrom": [[-5.006, 6.262, -17.245], [2.091, 3.03, -17.176], [-0.53, 5.621, -17.158], [0.154, 1.08, -17.2], [-2.453, 3.69, -17.18], [-3.08, 8.236, -17.143], [-5.362, 8.47, -15.562], [-0.808, 7.799, -15.615], [1.718, 5.252, -15.57], [-0.218, 3.323, -15.516], [-2.779, 5.994, -15.462], [-5.116, 6.266, -15.06], [0.16, 1.085, -14.97], [-2.426, 3.776, -14.923], [-3.02, 8.831, -14.34], [0.748, 4.28, -13.721], [2.875, 3.438, -13.714], [-5.127, 8.939, -13.324], [0.338, 6.446, -13.343], [-2.127, 6.871, -13.108], [-4.312, 5.296, -13.188], [-1.44, 4.407, -12.794], [0.479, 2.138, -12.819], [-6.363, 6.502, -12.396], [-4.177, 7.625, -11.737], [-1.983, 1.999, -11.193], [3.003, 3.734, -11.316], [-3.376, 4.011, -11.229], [-0.241, 4.884, -10.706], [0.139, 2.681, -10.489], [-3.878, 9.44, -10.25], [-3.896, 5.967, -10.12], [-1.854, 5.702, -8.939], [1.879, 1.978, -8.877], [-1.977, 9.612, -8.827], [-1.806, 1.958, -8.806], [-1.884, 7.652, -7.529], [-5.838, 7.727, -7.518], [-1.926, 3.859, -7.463], [1.944, 3.876, -7.479], [3.857, 3.858, -6.103], [0.008, 3.858, -6.114], [-3.864, 3.856, -6.115], [-3.854, 7.697, -6.173], [0.0, 1.927, -4.769], [0.0, 5.781, -4.769], [-3.854, 5.781, -4.769], [-3.854, 9.634, -4.769], [-1.927, 9.634, -3.406], [1.927, 1.927, -3.406], [-1.927, 1.927, -3.406], [-1.927, 5.781, -3.406], [-5.781, 7.708, -2.044], [1.927, 3.854, -2.044], [-1.927, 3.854, -2.044], [-1.927, 7.708, -2.044], [-3.854, 3.854, -0.681], [-3.854, 7.708, -0.681], [3.854, 3.854, -0.681], [0.0, 3.854, -0.681], [-3.854, 5.781, 0.681], [-3.854, 9.634, 0.681], [0.0, 1.927, 0.681], [0.0, 5.781, 0.681], [-1.927, 1.927, 2.044], [-1.927, 5.781, 2.044], [-5.781, 5.781, 2.044], [-5.781, 9.634, 2.044], [-1.927, 3.854, 3.406], [-1.927, 7.708, 3.406], [-5.781, 7.708, 3.406], [1.927, 3.854, 3.406], [3.854, 3.854, 4.769], [0.0, 3.854, 4.769], [0.0, 7.708, 4.769], [-3.854, 7.708, 4.769], [0.106, 1.904, 6.053], [0.021, 5.776, 6.114], [-3.889, 5.791, 6.24], [-3.913, 9.666, 6.091], [-1.809, 1.95, 7.31], [-5.897, 5.904, 7.462], [1.935, 1.983, 7.517], [-2.622, 6.112, 8.272], [-0.232, 5.648, 8.459], [1.528, 3.918, 8.784], [-5.711, 7.779, 8.865], [-2.718, 8.354, 9.247], [-0.858, 3.242, 9.225], [-0.091, 7.609, 9.478], [-0.07, 0.263, 9.871], [-2.286, 4.847, 10.518], [-3.865, 9.427, 11.017], [0.308, 6.13, 11.174], [-1.373, 8.392, 11.15], [1.73, 3.772, 11.163], [-5.578, 7.298, 11.227], [-0.548, 2.184, 11.497], [-3.144, 6.808, 11.797], [-6.054, 9.364, 11.849], [-0.697, 4.366, 12.106], [-3.638, 3.971, 12.97], [-2.733, 9.941, 13.001], [2.369, 4.829, 13.197], [-4.94, 10.306, 13.619], [-4.408, 6.175, 13.794], [-6.86, 8.374, 13.695], [-2.314, 7.92, 13.951], [0.295, 5.323, 13.945], [-1.51, 3.302, 13.951], [-2.042, 5.608, 15.365], [-2.71, 10.148, 15.44], [-0.089, 7.553, 15.412], [2.578, 4.901, 15.456], [-4.611, 8.228, 15.434], [0.657, 2.978, 15.44], [-4.885, 10.421, 16.839], [-2.331, 7.847, 16.722], [0.251, 5.275, 16.712], [-6.813, 8.489, 16.844], [-4.272, 5.934, 16.732], [-1.668, 3.34, 16.74], [-4.557, 8.159, 18.122], [-2.008, 5.581, 18.072], [0.555, 3.059, 18.144], [-2.625, 10.085, 18.156], [-0.073, 7.518, 18.106], [2.472, 4.98, 18.175], [-4.239, 5.915, 19.525], [-1.697, 3.357, 19.54], [-6.821, 8.501, 19.538], [-2.312, 7.831, 19.46], [0.237, 5.303, 19.513], [-4.886, 10.429, 19.497], [-0.073, 7.549, 20.858], [2.496, 4.966, 20.898], [-2.635, 10.1, 20.864], [-2.008, 5.598, 20.859], [0.562, 3.042, 20.868], [-4.563, 8.171, 20.84]]}}, {"contact_face": "(100)", "contact_strains_percent": [1.4, 1.4], "area_angstrom2": 74.3, "formula": "Ga45P51Rh68", "electron_barrier_eV": 1.3, "hole_barrier_eV": 0.93, "interface_energy_J_per_m2": -0.76, "rough_electron_barriers_at_the_semiconductors_upper_and_lower_faces_from_the_field_in_its_middle_eV": [1.21, 1.39], "depth_of_the_deepest_atom_whose_bonding_differs_from_the_bulks_angstrom": 4.1, "k_mesh": [4, 4, 1], "largest_force_eV_per_angstrom": 0.069, "relaxation_settled": true, "thickest_mixed_layer_angstrom": 4.8, "contact_atoms": 68, "contact_atoms_over_3.6_angstrom_from_the_semiconductors": 17, "structure_from_the_learned_potential": {"lattice_angstrom": [[3.854, 7.707, 0.0], [-7.707, 3.854, 0.0], [3.112, -3.156, 37.432]], "species": ["Rh", "Rh", "Rh", "Rh", "Rh", "Rh", "Rh", "Rh", "Rh", "Rh", "P", "P", "P", "Rh", "Rh", "P", "Rh", "P", "Rh", "Ga", "Rh", "Rh", "Rh", "Rh", "Ga", "Rh", "Ga", "Ga", "Ga", "P", "Rh", "P", "P", "P", "P", "Ga", "Ga", "Ga", "Ga", "Ga", "P", "P", "P", "P", "P", "Ga", "Ga", "Ga", "Ga", "Ga", "P", "P", "P", "P", "P", "Ga", "Ga", "Ga", "Ga", "Ga", "P", "P", "P", "P", "P", "Ga", "Ga", "Ga", "Ga", "Ga", "P", "P", "P", "P", "P", "Ga", "Ga", "Ga", "Ga", "Ga", "P", "P", "P", "P", "P", "Ga", "Ga", "Ga", "Ga", "Ga", "P", "P", "P", "P", "P", "Ga", "Ga", "Ga", "Ga", "Ga", "P", "P", "P", "P", "P", "Ga", "Ga", "Rh", "Ga", "Rh", "Rh", "Rh", "Rh", "Ga", "Rh", "Ga", "Rh", "P", "Rh", "P", "Rh", "P", "Rh", "P", "Rh", "Rh", "Rh", "Rh", "Rh", "Rh", "Rh", "Rh", "P", "P", "Rh", "Rh", "Rh", "Rh", "Rh", "Rh", "Rh", "Rh", "Rh", "Rh", "Rh", "Rh", "Rh", "Rh", "Rh", "Rh", "Rh", "Rh", "Rh", "Rh", "Rh", "Rh", "Rh", "Rh", "Rh", "Rh", "Rh", "Rh", "Rh", "Rh"], "cartesian_positions_angstrom": [[-3.522, 8.272, -15.886], [1.759, 7.435, -15.834], [-1.668, 2.462, -15.767], [1.407, 4.822, -15.804], [-0.874, 7.813, -15.79], [-1.277, 5.201, -15.732], [-4.417, 2.842, -15.723], [-3.959, 5.55, -15.623], [-3.28, 10.968, -15.49], [-6.742, 5.963, -15.517], [-5.065, 7.265, -14.602], [-2.002, 9.285, -14.434], [-5.47, 4.462, -14.243], [0.615, 8.845, -13.778], [-3.049, 3.846, -13.612], [-1.307, 2.348, -13.577], [0.539, 6.05, -13.634], [-1.626, 5.532, -13.498], [-4.164, 9.062, -13.359], [2.703, 7.504, -13.457], [-1.826, 7.672, -12.875], [0.629, 1.543, -12.741], [-4.25, 6.194, -12.747], [-5.666, 2.97, -12.544], [1.625, 3.986, -12.259], [-0.746, 3.885, -11.846], [0.203, 7.876, -11.481], [-3.412, 3.894, -11.222], [-3.395, 8.548, -10.939], [-3.677, 11.397, -11.152], [2.113, 6.211, -11.213], [-0.128, 5.692, -10.383], [-0.019, 2.023, -10.357], [-3.87, 6.027, -10.264], [0.022, 9.672, -10.013], [-5.803, 5.826, -8.935], [-1.935, 5.861, -8.839], [-1.859, 1.896, -8.804], [1.82, 5.754, -8.829], [-2.079, 9.553, -8.949], [-1.905, 3.876, -7.513], [-5.833, 3.841, -7.6], [-5.778, 7.7, -7.488], [1.946, 7.673, -7.465], [-1.913, 7.735, -7.44], [0.014, 7.712, -6.109], [-3.884, 3.846, -6.184], [-3.85, 7.703, -6.117], [0.027, -0.004, -6.134], [-0.004, 3.865, -6.123], [-3.854, 1.927, -4.769], [-3.854, 5.781, -4.769], [-3.854, 9.634, -4.769], [0.0, 1.927, -4.769], [0.0, 5.781, -4.769], [1.927, 5.781, -3.406], [-1.927, 1.927, -3.406], [-1.927, 5.781, -3.406], [-1.927, 9.634, -3.406], [-5.781, 5.781, -3.406], [1.927, 7.708, -2.044], [-1.927, 3.854, -2.044], [-1.927, 7.708, -2.044], [-5.781, 3.854, -2.044], [1.927, 3.854, -2.044], [-3.854, 7.708, -0.681], [0.0, 0.0, -0.681], [0.0, 3.854, -0.681], [0.0, 7.708, -0.681], [-3.854, 3.854, -0.681], [-3.854, 9.634, 0.681], [0.0, 1.927, 0.681], [0.0, 5.781, 0.681], [0.0, 9.634, 0.681], [-3.854, 5.781, 0.681], [-1.927, 5.781, 2.044], [-1.927, 9.634, 2.044], [-5.781, 5.781, 2.044], [1.927, 5.781, 2.044], [-1.927, 1.927, 2.044], [-1.927, 7.708, 3.406], [-5.781, 3.854, 3.406], [1.927, 3.854, 3.406], [1.927, 7.708, 3.406], [-1.927, 3.854, 3.406], [0.0, 3.854, 4.769], [0.0, 7.708, 4.769], [-3.854, 3.854, 4.769], [-3.854, 7.708, 4.769], [-3.854, 11.561, 4.769], [0.033, 5.786, 6.122], [-0.006, 9.641, 6.153], [-3.852, 5.765, 6.157], [-3.797, 9.639, 6.117], [-0.058, 1.916, 6.131], [-5.833, 5.866, 7.421], [2.003, 5.943, 7.439], [-1.906, 9.615, 7.536], [-1.881, 5.794, 7.499], [-1.964, 1.803, 7.551], [-5.687, 7.837, 8.779], [-1.859, 3.76, 8.873], [-6.292, 3.87, 8.949], [-1.852, 7.691, 8.984], [1.842, 7.658, 9.032], [0.151, 4.882, 9.895], [-3.82, 4.283, 9.946], [-5.779, 5.857, 10.041], [-3.74, 7.306, 10.314], [-0.074, 7.31, 10.352], [-1.562, 9.92, 10.334], [-0.225, 0.115, 10.482], [-1.018, 2.912, 11.054], [-3.144, 1.759, 11.258], [-2.077, 5.602, 11.606], [-4.369, 9.576, 11.696], [1.362, 3.966, 11.97], [0.769, 1.686, 12.108], [-4.756, 4.396, 12.177], [0.24, 6.002, 12.236], [1.724, 7.627, 12.586], [-1.575, 9.965, 12.656], [-3.828, 7.364, 12.778], [-2.077, 3.803, 12.916], [-1.082, 7.865, 13.237], [-7.153, 3.56, 13.305], [-0.78, 2.164, 13.813], [-3.603, 2.57, 13.98], [2.256, 5.207, 14.055], [-0.457, 4.985, 14.086], [-5.81, 5.993, 14.137], [-3.205, 5.328, 14.236], [-2.801, 8.103, 14.714], [2.512, 7.461, 14.743], [-1.606, 6.581, 15.993], [-2.021, 3.868, 16.077], [-2.447, 1.26, 16.023], [1.003, 6.264, 16.118], [-4.358, 7.088, 16.049], [-4.733, 4.302, 16.02], [-1.211, 9.317, 16.021], [0.685, 3.553, 16.017], [0.345, 0.877, 15.978], [-3.839, 9.771, 15.972], [-3.172, 5.443, 17.887], [-3.594, 2.788, 17.964], [-0.103, 7.814, 17.945], [-0.499, 5.033, 17.967], [-5.876, 5.833, 17.912], [-6.236, 3.158, 17.916], [-2.768, 8.168, 17.935], [-0.855, 2.372, 17.904], [2.63, 7.451, 17.937], [2.196, 4.725, 17.893], [-4.716, 4.318, 19.835], [-1.265, 9.336, 19.847], [-1.653, 6.665, 19.759], [-2.054, 3.886, 19.778], [0.314, 0.858, 19.796], [-3.967, 9.704, 19.767], [-4.36, 7.005, 19.703], [-2.424, 1.242, 19.817], [1.087, 6.296, 19.717], [0.698, 3.523, 19.75]]}, "structure_relaxed_in_r2scan": {"lattice_angstrom": [[3.854, 7.707, 0.0], [-7.707, 3.854, 0.0], [3.101, -3.089, 37.435]], "species": ["Rh", "Rh", "Rh", "Rh", "Rh", "Rh", "Rh", "Rh", "Rh", "Rh", "P", "P", "P", "Rh", "Rh", "P", "Rh", "P", "Rh", "Ga", "Rh", "Rh", "Rh", "Rh", "Ga", "Rh", "Ga", "Ga", "Ga", "P", "Rh", "P", "P", "P", "P", "Ga", "Ga", "Ga", "Ga", "Ga", "P", "P", "P", "P", "P", "Ga", "Ga", "Ga", "Ga", "Ga", "P", "P", "P", "P", "P", "Ga", "Ga", "Ga", "Ga", "Ga", "P", "P", "P", "P", "P", "Ga", "Ga", "Ga", "Ga", "Ga", "P", "P", "P", "P", "P", "Ga", "Ga", "Ga", "Ga", "Ga", "P", "P", "P", "P", "P", "Ga", "Ga", "Ga", "Ga", "Ga", "P", "P", "P", "P", "P", "Ga", "Ga", "Ga", "Ga", "Ga", "P", "P", "P", "P", "P", "Ga", "Ga", "Rh", "Ga", "Rh", "Rh", "Rh", "Rh", "Ga", "Rh", "Ga", "Rh", "P", "Rh", "P", "Rh", "P", "Rh", "P", "Rh", "Rh", "Rh", "Rh", "Rh", "Rh", "Rh", "Rh", "P", "P", "Rh", "Rh", "Rh", "Rh", "Rh", "Rh", "Rh", "Rh", "Rh", "Rh", "Rh", "Rh", "Rh", "Rh", "Rh", "Rh", "Rh", "Rh", "Rh", "Rh", "Rh", "Rh", "Rh", "Rh", "Rh", "Rh", "Rh", "Rh", "Rh", "Rh"], "cartesian_positions_angstrom": [[-3.537, 8.234, -15.89], [1.756, 7.384, -15.816], [-1.666, 2.423, -15.761], [1.408, 4.774, -15.779], [-0.877, 7.764, -15.763], [-1.28, 5.141, -15.728], [-4.41, 2.821, -15.742], [-3.962, 5.518, -15.67], [-3.276, 10.922, -15.506], [-6.721, 5.926, -15.532], [-5.032, 7.227, -14.59], [-1.999, 9.25, -14.467], [-5.481, 4.421, -14.321], [0.612, 8.859, -13.786], [-3.044, 3.867, -13.663], [-1.328, 2.359, -13.576], [0.538, 6.047, -13.652], [-1.616, 5.546, -13.49], [-4.18, 9.061, -13.378], [2.7, 7.501, -13.492], [-1.869, 7.682, -12.878], [0.602, 1.546, -12.717], [-4.273, 6.18, -12.662], [-5.685, 3.029, -12.575], [1.611, 3.999, -12.29], [-0.734, 3.902, -11.857], [0.147, 7.877, -11.508], [-3.451, 3.926, -11.27], [-3.394, 8.488, -10.948], [-3.677, 11.385, -11.153], [2.09, 6.2, -11.222], [-0.134, 5.694, -10.391], [-0.014, 2.037, -10.359], [-3.87, 6.044, -10.216], [0.053, 9.687, -10.032], [-5.818, 5.823, -8.917], [-1.915, 5.85, -8.819], [-1.847, 1.899, -8.8], [1.822, 5.772, -8.835], [-2.049, 9.567, -8.969], [-1.903, 3.874, -7.503], [-5.834, 3.839, -7.591], [-5.781, 7.708, -7.49], [1.946, 7.679, -7.461], [-1.912, 7.741, -7.448], [0.01, 7.714, -6.111], [-3.886, 3.845, -6.183], [-3.852, 7.706, -6.121], [0.025, -0.006, -6.13], [0.001, 3.866, -6.121], [-3.854, 1.927, -4.769], [-3.854, 5.781, -4.769], [-3.854, 9.634, -4.769], [0.0, 1.927, -4.769], [0.0, 5.781, -4.769], [1.927, 5.781, -3.406], [-1.927, 1.927, -3.406], [-1.927, 5.781, -3.406], [-1.927, 9.634, -3.406], [-5.781, 5.781, -3.406], [1.927, 7.708, -2.044], [-1.927, 3.854, -2.044], [-1.927, 7.708, -2.044], [-5.781, 3.854, -2.044], [1.927, 3.854, -2.044], [-3.854, 7.708, -0.681], [0.0, 0.0, -0.681], [0.0, 3.854, -0.681], [0.0, 7.708, -0.681], [-3.854, 3.854, -0.681], [-3.854, 9.634, 0.681], [0.0, 1.927, 0.681], [0.0, 5.781, 0.681], [0.0, 9.634, 0.681], [-3.854, 5.781, 0.681], [-1.927, 5.781, 2.044], [-1.927, 9.634, 2.044], [-5.781, 5.781, 2.044], [1.927, 5.781, 2.044], [-1.927, 1.927, 2.044], [-1.927, 7.708, 3.406], [-5.781, 3.854, 3.406], [1.927, 3.854, 3.406], [1.927, 7.708, 3.406], [-1.927, 3.854, 3.406], [0.0, 3.854, 4.769], [0.0, 7.708, 4.769], [-3.854, 3.854, 4.769], [-3.854, 7.708, 4.769], [-3.854, 11.561, 4.769], [0.039, 5.772, 6.125], [-0.003, 9.64, 6.144], [-3.881, 5.775, 6.146], [-3.853, 9.626, 6.118], [-0.021, 1.908, 6.148], [-5.825, 5.887, 7.496], [1.976, 5.881, 7.515], [-1.943, 9.602, 7.487], [-1.91, 5.773, 7.442], [-1.946, 1.749, 7.521], [-5.706, 7.908, 9.046], [-1.891, 3.71, 8.815], [-6.243, 3.66, 9.072], [-1.786, 7.672, 8.874], [1.854, 7.655, 9.042], [-0.09, 4.963, 9.84], [-3.752, 4.212, 10.024], [-5.674, 5.734, 9.946], [-3.583, 7.175, 10.283], [-0.05, 7.378, 10.362], [-1.692, 9.802, 10.654], [-0.231, 0.19, 10.501], [-1.062, 2.958, 11.105], [-3.204, 1.812, 11.391], [-1.934, 5.674, 11.678], [-4.268, 9.668, 11.711], [1.528, 4.028, 11.538], [0.802, 1.819, 12.058], [-4.643, 4.444, 12.248], [0.421, 5.96, 12.271], [1.748, 7.729, 12.624], [-1.568, 10.144, 12.912], [-3.793, 7.44, 12.72], [-2.094, 3.882, 12.983], [-1.082, 7.982, 13.12], [-7.164, 3.742, 13.347], [-0.74, 2.288, 13.844], [-3.535, 2.573, 14.092], [2.117, 5.209, 13.899], [-0.532, 5.138, 14.134], [-5.788, 6.16, 14.063], [-3.221, 5.441, 14.268], [-2.782, 8.06, 14.689], [2.51, 7.461, 14.775], [-1.616, 6.644, 16.051], [-2.029, 3.913, 16.079], [-2.423, 1.259, 16.069], [1.028, 6.266, 16.11], [-4.363, 7.098, 16.076], [-4.747, 4.328, 16.022], [-1.239, 9.34, 16.042], [0.661, 3.597, 16.024], [0.335, 0.924, 15.976], [-3.879, 9.751, 15.894], [-3.185, 5.458, 17.902], [-3.614, 2.801, 17.945], [-0.114, 7.827, 17.961], [-0.496, 5.059, 17.974], [-5.886, 5.847, 17.908], [-6.26, 3.184, 17.911], [-2.798, 8.21, 17.935], [-0.866, 2.406, 17.909], [2.652, 7.458, 17.936], [2.21, 4.746, 17.913], [-4.726, 4.33, 19.824], [-1.254, 9.364, 19.839], [-1.675, 6.691, 19.751], [-2.059, 3.921, 19.767], [0.313, 0.866, 19.784], [-3.955, 9.715, 19.788], [-4.364, 7.015, 19.714], [-2.424, 1.262, 19.778], [1.084, 6.298, 19.708], [0.703, 3.537, 19.754]]}}], "notes_on_the_results": {"notes": ["in cells 1, 2, 3 and 4 the two interfaces together are rich in the semiconductor's anions, as the search could choose among a face's endings and add atoms; a real contact with fewer to draw on could have another barrier", "in all of its cells the two crystals have mixed, so the interface isn't abrupt: the barrier there is that of the mixed layer found, and not of the contact's own crystal and face, and the interface energy includes the heat of that reaction, as far as this thin cell and short search let it go", "the search could add or remove atoms at the chemical potentials given, as if from a reservoir, and the interface energy includes what that gained; had the two crystals been their only source, with pure elements left over, the same cells would give −0.65 J/m², or less if those elements reacted in turn"]}, "run_times": ["structure search with the learned potential PET-MAD, 7 runs (132 to 194 atoms): 452 to 1,248 s each on 16 vCPUs (AMD EPYC, Intel Xeon).", "r²SCAN relaxation in our DFT code, 4 runs (132 to 164 atoms): 175 to 419 s each on 16 vCPUs (AMD EPYC, Intel Xeon).", "r²SCAN single point in our DFT code (132 atoms): 730 s on 16 vCPUs (AMD EPYC).", "r²SCAN single point in our DFT code, 3 runs (133 to 164 atoms): 203 to 390 s each on 16 vCPUs (AMD EPYC, Intel Xeon)."]}